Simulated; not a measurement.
{"formula": "CaB4O7", "space_group": "P2_1/c", "property": "relaxed structure and ground state", "method": {"name": "rVV10", "program": "VASP 6.6.1", "in_general": "The crystal is relaxed with density functional theory in VASP, a plane-wave PAW code, using rVV10, a nonlocal van der Waals functional, with spin. DFT starts from a learned potential's guess (PET-MAD or PET-OMat) where that lies near the starting structure, and from the starting structure too where the guess goes far. A few collinear magnetic orders are tried wherever a moment survives, and the relaxation keeps the starting symmetry unless such an order lowers it. All this is at 0 K, for perfectly ordered crystals, without zero-point energy, spin–orbit coupling or a Hubbard U. VASP gives the energies, forces and stresses, and our own optimiser moves the atoms and the cell, with the stress corrected for the finite cutoff."}, "structure": {"cell": {"a": 7.823, "b": 9.943, "c": 14.502, "beta": 121.59}, "sites": [["Ca", "4e", 0.0155, 0.1183, 0.3469], ["Ca", "4e", 0.3618, 0.0814, 0.0661], ["B", "4e", 0.0833, 0.5675, 0.6806], ["B", "4e", 0.1229, 0.709, 0.5483], ["B", "4e", 0.224, 0.1065, 0.8023], ["B", "4e", 0.2269, 0.1805, 0.2098], ["B", "4e", 0.2762, 0.6713, 0.867], ["B", "4e", 0.2922, 0.5849, 0.0345], ["B", "4e", 0.3061, 0.1062, 0.6546], ["B", "4e", 0.4366, 0.7069, 0.5404], ["O", "4e", 0.012, 0.1472, 0.9277], ["O", "4e", 0.0714, 0.0228, 0.8014], ["O", "4e", 0.1195, 0.6526, 0.0416], ["O", "4e", 0.1513, 0.2502, 0.2625], ["O", "4e", 0.2003, 0.0487, 0.1782], ["O", "4e", 0.2198, 0.5751, 0.9151], ["O", "4e", 0.2194, 0.669, 0.7598], ["O", "4e", 0.2568, 0.6358, 0.5363], ["O", "4e", 0.273, 0.0351, 0.7255], ["O", "4e", 0.3141, 0.0542, 0.5707], ["O", "4e", 0.3217, 0.2468, 0.665], ["O", "4e", 0.3874, 0.7191, 0.4259], ["O", "4e", 0.3997, 0.1088, 0.9115], ["O", "4e", 0.4695, 0.6653, 0.092]], "relaxed_in": "rVV10", "starting_structure": "a measured one from the Crystallography Open Database", "before_relaxation": {"space_group": "P2_1/c", "cell": {"a": 7.85, "b": 9.95, "c": 14.381, "beta": 120.96}, "sites": [["Ca", "4e", 0.0176, 0.1179, 0.3476], ["Ca", "4e", 0.3633, 0.0809, 0.0667], ["B", "4e", 0.083, 0.568, 0.681], ["B", "4e", 0.131, 0.709, 0.551], ["B", "4e", 0.221, 0.108, 0.802], ["B", "4e", 0.224, 0.18, 0.208], ["B", "4e", 0.278, 0.673, 0.869], ["B", "4e", 0.29, 0.586, 0.035], ["B", "4e", 0.303, 0.106, 0.654], ["B", "4e", 0.436, 0.707, 0.541], ["O", "4e", 0.008, 0.147, 0.926], ["O", "4e", 0.069, 0.025, 0.802], ["O", "4e", 0.121, 0.654, 0.044], ["O", "4e", 0.149, 0.25, 0.261], ["O", "4e", 0.197, 0.049, 0.178], ["O", "4e", 0.219, 0.577, 0.916], ["O", "4e", 0.221, 0.668, 0.761], ["O", "4e", 0.259, 0.637, 0.538], ["O", "4e", 0.272, 0.037, 0.725], ["O", "4e", 0.31, 0.054, 0.57], ["O", "4e", 0.317, 0.248, 0.663], ["O", "4e", 0.386, 0.719, 0.426], ["O", "4e", 0.397, 0.11, 0.912], ["O", "4e", 0.471, 0.665, 0.093]]}}, "values": {"volume_Å3_per_atom": 10.01, "density_g_per_cm3": 2.7, "formation_energy_eV_per_atom": -2.733, "band_gap_eV": 5.46, "least_direct_gap_eV": 5.46, "magnetic_order": "none"}, "measured": ["The calculation began from the structure of COD 1531019 (Zayakina and Brovkin, Kristallografiya, 1977)."], "notes_on_the_results": {"notes": ["Relaxed CaB₄O₇: space group P2_1/c, 96 atoms in the primitive cell, 10.01 Å³ per atom, 2.70 g/cm³", "Neighbours: Ca1 has 8 O at 2.35 to 2.91 Å. Ca2 has 8 O (7 at 2.27 to 2.55 and 1 at 3.10 Å) [1 more O at 3.33 Å]. B1, B3, B6 and B8 have 4 O at 1.43 to 1.56 Å. B2, B4, B5 and B7 have 3 O at 1.35 to 1.41 Å. O1 and O13 have 2 B at 1.41 to 1.56 Å (116 to 128° apart) and 2 Ca at 2.43 to 2.62 Å. O2, O4, O5, O6, O11 and O12 have 2 B at 1.37 to 1.53 Å (118 to 136° apart) and 1 Ca at 2.35 to 2.55 Å. O3 and O8 have 2 B (1 at 1.36 to 1.38 and 1 at 1.55 to 1.56 Å) (117 to 120° apart) and 1 Ca at 2.27 to 2.37 Å. O7 and O10 have 2 B at 1.35 to 1.48 Å (124 to 129° apart) and 1 Ca at 2.70 to 2.91 Å. O9 has 2 B at 1.38 and 1.53 Å (121° apart) and 2 Ca at 2.46 and 3.10 Å. O14 has 2 B at 1.43 Å (110° apart). The shortest Ca–B distance is 2.85 Å and Ca–Ca 3.91 Å.", "Formation energy: −2.733 eV per atom, from fcc Ca (space group Fm-3m), α-rhombohedral B (space group R-3m) and O₂ molecules.", "Magnetism: no moments survive from a start with parallel spins.", "Band gap (rVV10): 5.46 eV, direct, at Γ."]}, "run_times": {"this_calculation": ["The learned potential PET-MAD, first guess at the structure, which DFT may not use (96 atoms): 63 s on 4 vCPUs (AMD EPYC).", "VASP, rVV10 single point, 2 runs (96 atoms): 10 min (6 k-points, spin-polarised, light settings) and 13 min (24 k-points) on 32 vCPUs (AMD EPYC).", "The learned potential PET-OMat, finite-difference Hessian to precondition DFT's relaxation (96 atoms): 60 s on 4 vCPUs (AMD EPYC).", "VASP, rVV10 relaxation (96 atoms, 6 k-points, 4 steps): 17 min on 32 vCPUs (AMD EPYC).", "VASP, rVV10 single point with band energies (96 atoms, 12 k-points, bands at 70 k-points): 46 min on 32 vCPUs (AMD EPYC).", "Together these used 46 vCPU-hours."]}}